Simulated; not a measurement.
{"formula": "SiC", "space_group": "P3m1", "property": "Bader charges", "method": {"name": "r²SCAN, with Bader's analysis of the density", "program": "our DFT code", "known_error": "In our tests on over 100 crystals, our DFT code's and VASP's mean charges of an element differed by 0.01 e in the median, and by about 0.3 e at most, in perchlorates, where our DFT code's match a calculation with all the electrons."}, "notes": ["A Bader charge is not an oxidation state: in a salt it's usually smaller, and in an alloy it also counts how the atoms share the space.", "Our own script averages the atoms' charges, and gives any maximum of the density on a bond between two like atoms of a non-metal or metalloid to those atoms.", "The remaining notes are on the crystal's structure and ground state.", "The gap in r²SCAN is typically 20 to 30% too narrow, by our tests."], "caution": "The crystal's structure or ground state is in some doubt; see the notes after the results.", "values": {"mean_charges_e": {"Si": 2.88, "C": -2.88}, "mean_basin_volumes_Å3": {"Si": 4.3, "C": 16.4}}, "structure": {"cell": {"a": 3.078, "c": 47.85}, "sites": [["Si", "1a", 0, 0, 0], ["Si", "1a", 0, 0, 0.1053], ["Si", "1a", 0, 0, 0.2106], ["Si", "1a", 0, 0, 0.3159], ["Si", "1a", 0, 0, 0.5264], ["Si", "1a", 0, 0, 0.6842], ["Si", "1a", 0, 0, 0.8947], ["Si", "1b", "1/3", "2/3", 0.0527], ["Si", "1b", "1/3", "2/3", 0.2632], ["Si", "1b", "1/3", "2/3", 0.4211], ["Si", "1b", "1/3", "2/3", 0.6316], ["Si", "1b", "1/3", "2/3", 0.7368], ["Si", "1b", "1/3", "2/3", 0.8421], ["Si", "1c", "2/3", "1/3", 0.1579], ["Si", "1c", "2/3", "1/3", 0.3684], ["Si", "1c", "2/3", "1/3", 0.4737], ["Si", "1c", "2/3", "1/3", 0.579], ["Si", "1c", "2/3", "1/3", 0.7895], ["Si", "1c", "2/3", "1/3", 0.9474], ["C", "1a", 0, 0, 0.0395], ["C", "1a", 0, 0, 0.1447], ["C", "1a", 0, 0, 0.25], ["C", "1a", 0, 0, 0.3553], ["C", "1a", 0, 0, 0.5659], ["C", "1a", 0, 0, 0.7238], ["C", "1a", 0, 0, 0.9342], ["C", "1b", "1/3", "2/3", 0.0922], ["C", "1b", "1/3", "2/3", 0.3028], ["C", "1b", "1/3", "2/3", 0.4607], ["C", "1b", "1/3", "2/3", 0.671], ["C", "1b", "1/3", "2/3", 0.7763], ["C", "1b", "1/3", "2/3", 0.8816], ["C", "1c", "2/3", "1/3", 0.1975], ["C", "1c", "2/3", "1/3", 0.4079], ["C", "1c", "2/3", "1/3", 0.5132], ["C", "1c", "2/3", "1/3", 0.6185], ["C", "1c", "2/3", "1/3", 0.8291], ["C", "1c", "2/3", "1/3", 0.987]], "relaxed_in": "r²SCAN", "starting_structure": "a measured one from the Crystallography Open Database"}, "ground_state": {"method": "r²SCAN", "program": "our DFT code", "energy_above_hull_meV_per_atom": 0, "magnetic_order": "none"}, "notes_on_the_results": {"notes": ["The remaining notes are on the crystal's structure and ground state.", "Another structure of this formula is level with the crystal within the error of its estimate. The estimate rests on a stored DFT result in VASP's r²SCAN, shifted by a fit to the scale of our DFT code's r²SCAN. Only the shift depends on a structure that a learned potential relaxed."]}, "run_times": {"this_property": ["Our DFT code, r²SCAN single point with Bader charges (38 atoms, 144 k-points): 18 s on 16 vCPUs (AMD EPYC)."]}}